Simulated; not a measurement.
{"subject": "Diffusion of one Cu adatom on Cu(111) with Ti in a quarter of its top layer", "series": ["Adatoms on Cu(111) with Ti in a quarter of its top layer, in which the adatom changes", "Cu adatoms on Cu(111), with a solute in a quarter of its top layer, in which the solute changes"], "substrate": "The cell has Cu₆₀Ti₄ and one adatom, in 10.07 × 10.07 Å at 60°, and is 21.7 Å high. It was cut from the fcc crystal (a = 3.561 Å in r²SCAN+rVV10), with close-packed rows along x, and its lowest 32 atoms are held. The added element's arrangement is a chosen model, p(2×2), and wasn't compared with others, such as mixed, clustered or misfitted ones. The clean slab was relaxed in each semilocal method, also from one random shake, which found nothing lower by over 0.02 eV. No other reconstruction was tried, whatever the real face does.", "method": {"r²SCAN+rVV10": "Plane-wave PAW in the DFT code, with a cutoff of 450 eV (the middle of a smooth one), 3 × 3 k-points centred on Γ, Gaussian smearing of 0.15 eV extrapolated to zero, and a dipole correction. Spin is collinear, with a free moment. Each site and saddle is converged to 0.03 eV/Å on DFT's own forces, and each saddle's DFT curvature along its path is negative or nearly zero, unless a doubt says otherwise. Forces had an SCF tolerance of 1e-6 eV an atom, which is looser than the default. Each energy had the default, and the program's search for lower electronic states.", "PBEsol": "Converged in the same way at its own lattice constant (+0.1%), with a cutoff of 420 eV. Its points began at r²SCAN+rVV10's, and it had no search of its own for other sites or paths.", "RPBE": "Converged in the same way at its own lattice constant (+3.2%), with a cutoff of 420 eV. Its points began at r²SCAN+rVV10's, and it had no search of its own for other sites or paths.", "search": "The learned potential PET-MAD-S v1.6.0, corrected to this case's 27 r²SCAN+rVV10 points, proposed the structures. From 10 unlike places it found 2 sites and traced 1 path between sites, and 5 exchanges with one surface atom, of which DFT followed the lowest if it came within about 0.6 eV of the hops. Every energy here is DFT's, but which sites a saddle joins, and the stability of each point in other directions, rest on that corrected potential.", "left_out": "The energies have no zero-point or thermal part, and no spin–orbit coupling. The cell is neutral, and the surface has no defects but those named."}, "known_errors": ["No measurement on a strained, capped, alloyed or partly covered metal was compared. Against 87 measured barriers on flat faces, mostly of metals, r²SCAN+rVV10's median error is 26% (0.08 eV), more often too high than too low, which misses our mark of 20%. Between cases that share an adatom or a substrate and differ by over 0.1 eV, it has the right order in 169 of 186 pairs, with a mean error of 47% of the mean difference. The measurements have errors too, and those of different laboratories sometimes differ severalfold. On the 67 that all three have, the median errors are 25% in r²SCAN+rVV10, 26% in PBEsol and 19% in RPBE.", "Against 26 measured adsorption energies of metal atoms, nearly all on metals, r²SCAN+rVV10's median error is 26% (0.53 eV; always guessing the measured median gives 15%), and it binds too strongly in 21. That misses our mark of 10%.", "A harder search from other starts, begun on another potential, was made for 24 random cases of this sort. It changed none of 31 barriers by over 0.03 eV, and 2 more had a value in only one of the searches. Rearranged structures are only met by chance, and it met one over 0.1 eV below the usual search's lowest in 1 of those cases. In one its lowest site was 1.6 eV (20%) higher.", "In 15 random cases on flat metals, two more layers with a finer k-mesh and more vacuum changed barriers by a mean of 0.01 eV (2% of their mean size) and at most 0.03 eV, and adsorption energies by a mean of 0.04 eV (1% or less of their mean size) and at most 0.14 eV. In 1 case the larger cell gave no barrier. In one more the two cells' lowest sites were unlike structures, 2.8 eV apart.", "In 11 random cases on flat metals, a wider cell changed barriers by a mean of 0.01 eV (3% of their mean size) and at most 0.07 eV, and adsorption energies by a mean of 0.04 eV (1% of their mean size) and at most 0.11 eV. In one more the two cells' lowest sites were unlike structures, 1.1 eV apart."], "meanings": "An adsorption energy is from the clean slab and the free atom, and is negative where the atom binds. A barrier for hopping is the highest saddle on the lowest route that was found from the adatom's lowest site to a copy of it, less that site's energy. A structure counts as rearranged, and not as a site, if an atom of the slab has left its place, or if the adatom lies over 2 Å below where it would touch the slab from above (by covalent radii). In an exchange the adatom takes a surface atom's place, and that atom becomes the adatom. Its barrier also counts from the lowest site.", "energies_eV": {"barrier for hopping, in the easiest direction": {"r²SCAN+rVV10": 0.503, "PBEsol": 0.45, "RPBE": 0.309}, "barrier for exchange with a surface atom": {"r²SCAN+rVV10": 0.723, "PBEsol": 0.783, "RPBE": 0.575}, "adsorption energy": {"r²SCAN+rVV10": -3.383, "PBEsol": -3.297, "RPBE": -2.472}}, "agreement_between_methods": ["The barrier for hopping spans 0.194 eV among these 3 methods, or 46% of their mean size.", "The adsorption energy spans 0.911 eV among these 3 methods, or 30% of their mean size.", "Of the easiest hop and exchange, the easiest hop is lower in r²SCAN+rVV10, PBEsol and RPBE.", "They agree on the sign of each energy that more than one of them gives."], "rates_per_second": {"about": "At 25, 100, 250 and 400 °C, for crossing one copy of that saddle from the site that its barrier counts from, by transition-state theory with no tunnelling or recrossing. Every method takes r²SCAN+rVV10's prefactors, which treat the adatom alone, on a held slab, as a quantum harmonic oscillator. The prefactors haven't been checked against measurements, and an error of 0.1 eV in a barrier changes a rate 49-fold at 25 °C and 5.6-fold at 400 °C.", "hopping, in the easiest direction": {"prefactor": "2.8e12, 2.8e12, 2.8e12, 2.8e12 (from vibrations of 2.9, 2.9 and 5.7 THz at the site, and 3.0 and 5.7 THz across the saddle)", "r²SCAN+rVV10": "8.7e3, 4.5e5, 3.9e7, 4.7e8", "PBEsol": "6.9e4, 2.3e6, 1.3e8, 1.2e9", "RPBE": "1.7e7, 1.9e8, 2.9e9, 1.3e10", "fastest_over_slowest": "1.9e3, 4.2e2, 74, 28"}, "exchange with a surface atom": {"prefactor": "2.8e12, 2.8e12, 2.8e12, 2.8e12 (assumed to be that for hopping in the easiest direction, so these rates may be tenfold off or more)", "r²SCAN+rVV10": "1.7e0, 4.8e2, 3.0e5, 1.1e7", "PBEsol": "1.6e-1, 7.4e1, 7.9e4, 3.8e6", "RPBE": "5.3e2, 4.8e4, 8.0e6, 1.4e8", "fastest_over_slowest": "3.3e3, 6.4e2, 1.0e2, 36"}}, "routes_in_r²SCAN+rVV10": {"barrier for hopping, in the easiest direction": "Routes of this height span the whole plane. On the corrected potential one of them has 2 moves, of 2.9 and 2.9 Å, and advances by (-2.5, 4.4) Å.", "barrier for exchange with a surface atom": "On the corrected potential the Cu atom that is pushed out ends 2.9 Å from where the adatom was."}, "sites_and_saddles_in_r²SCAN+rVV10": {"lowest site": {"place": "an fcc hollow (above no atom of the second layer)", "nearest_neighbours_A": "3 Cu at 2.36", "height_over_the_clean_slab's_outermost_atom_A": 1.48, "most_displaced_atom_of_the_slab": "Cu, by 0.09 Å", "adatom's_Bader_charge_e": -0.15, "adatom's_Hirshfeld_moment_muB": 0.02, "cell's_moment_muB": 0.28, "change_in_the_work_function_eV": -0.24, "atoms_around_the_adatom_A": "Cu 0.00 0.00 0.00; Cu 0.01 1.52 -1.80; Cu -1.32 -0.77 -1.80; Cu 1.33 -0.77 -1.79; Ti -2.50 1.44 -1.43; Ti 0.01 -2.90 -1.43; Ti 2.51 1.44 -1.43; Cu -1.27 0.73 -3.78; Cu 1.27 0.73 -3.78; Cu 0.00 -1.47 -3.78"}, "saddle of the hop": {"energy_over_the_lowest_site_eV": 0.503, "place": "0.4 Å from a bridge", "nearest_neighbours_A": "1 Cu at 2.26, 1 Ti at 2.47", "height_over_the_clean_slab's_outermost_atom_A": 1.7, "most_displaced_atom_of_the_slab": "Cu, by 0.13 Å", "adatom's_Bader_charge_e": -0.16, "adatom's_Hirshfeld_moment_muB": 0.11, "cell's_moment_muB": 0.7, "change_in_the_work_function_eV": -0.2, "adatom's_rough_share_of_the_motion_along_the_path": 0.93, "atoms_around_the_adatom_A": "Cu 0.00 0.00 0.00; Cu 0.44 -0.75 -2.08; Ti -0.87 1.52 -1.74; Cu -2.08 -0.70 -1.88; Cu 1.65 1.46 -1.88; Cu -0.85 -2.91 -1.97; Cu 2.96 -0.72 -1.97; Ti 1.68 -2.89 -1.69; Cu 0.41 0.77 -4.01; Cu -3.37 1.48 -1.96; Cu 0.41 3.67 -1.97"}, "saddle of the exchange": {"energy_over_the_lowest_site_eV": 0.723, "nearest_neighbours_A": "1 Cu at 2.29, 2 Cu at 2.33", "height_over_the_clean_slab's_outermost_atom_A": 1.44, "most_displaced_atom_of_the_slab": "Cu, by 1.20 Å, with its neighbours 1 Cu at 2.29, 2 Cu at 2.33, 2 Ti at 2.58 Å", "adatom's_Bader_charge_e": -0.16, "adatom's_Hirshfeld_moment_muB": 0.05, "cell's_moment_muB": 1.89, "change_in_the_work_function_eV": -0.04, "adatom's_rough_share_of_the_motion_along_the_path": 0.08, "atoms_around_the_adatom_A": "Cu 0.00 0.00 0.00; Cu 0.00 -2.18 -0.70; Cu -1.32 0.77 -1.76; Cu 1.32 0.77 -1.76; Ti -2.37 -1.47 -1.42; Ti 2.37 -1.47 -1.42; Ti 0.00 2.88 -1.40; Cu 0.00 -0.08 -3.70; Cu -2.51 2.86 -1.71; Cu 2.52 2.86 -1.71"}, "other site 1": {"energy_over_the_lowest_site_eV": 0.022, "place": "an hcp hollow (above an atom of the second layer)", "nearest_neighbours_A": "3 Cu at 2.35", "height_over_the_clean_slab's_outermost_atom_A": 1.47, "most_displaced_atom_of_the_slab": "Cu, by 0.10 Å", "adatom's_Bader_charge_e": -0.14, "adatom's_Hirshfeld_moment_muB": 0.03, "cell's_moment_muB": 1.63, "change_in_the_work_function_eV": -0.22, "atoms_around_the_adatom_A": "Cu 0.00 0.00 0.00; Cu 1.34 0.77 -1.77; Cu -1.34 0.77 -1.77; Cu 0.00 -1.54 -1.77; Ti 0.00 2.89 -1.43; Ti 2.50 -1.44 -1.43; Ti -2.50 -1.44 -1.43; Cu 0.00 0.00 -3.78"}}, "clean_surface": {"work_function_eV": {"r²SCAN+rVV10": 4.34, "PBEsol": 4.35, "RPBE": 4.15}, "top_layer's_d_band_centre_from_the_Fermi_level_eV": {"r²SCAN+rVV10": {"Cu": -3.17, "Ti": 0.29}}}, "free_atom": {"moment_muB": {"r²SCAN+rVV10": 1.0, "PBEsol": 1.0, "RPBE": 1.0}}, "run_times": ["r²SCAN+rVV10 relaxation of a bulk metal in the DFT code (1 atoms): 8 s on 8 vCPUs (AMD EPYC).", "r²SCAN+rVV10 relaxation of a clean slab (64 atoms): 377 s on 16 vCPUs (AMD EPYC).", "search for sites and paths on the learned potential PET-MAD-S v1.6.0 (65 atoms): 380 s on 8 vCPUs (AMD EPYC).", "r²SCAN+rVV10 single points that steer the search in the DFT code, 4 runs (65 atoms): 93 to 367 s each on 16 vCPUs (AMD EPYC, Intel Xeon).", "search for sites and paths on the learned potential PET-MAD-S v1.6.0, corrected to the DFT points so far, 3 runs (65 atoms): 223 to 508 s each on 8 vCPUs (AMD EPYC, Intel Xeon).", "r²SCAN+rVV10 points that settle a minimum, and its search for lower states, in the DFT code, 2 runs (65 atoms): 2,103 to 2,933 s each on 16 vCPUs (AMD EPYC).", "r²SCAN+rVV10 points that settle a saddle, and its search for lower states, in the DFT code, 3 runs (65 atoms): 1,289 to 5,557 s each on 16 vCPUs (AMD EPYC, Intel Xeon).", "r²SCAN+rVV10 single point of a clean slab, with the search for lower states, in the DFT code (64 atoms): 650 s on 16 vCPUs (AMD EPYC).", "r²SCAN+rVV10 states of a free atom in the DFT code (1 atoms): 31 s on 8 vCPUs (AMD EPYC).", "r²SCAN+rVV10 single points for the adatom's vibrations in the DFT code, 2 runs (65 atoms): 719 to 722 s each on 16 vCPUs (AMD EPYC).", "PBEsol relaxation of a bulk metal in the DFT code (1 atoms): 7 s on 8 vCPUs (AMD EPYC).", "PBEsol relaxation of a clean slab, 2 runs (64 atoms): 28 to 192 s each on 16 vCPUs (AMD EPYC).", "PBEsol single point of a clean slab, with the search for lower states, in the DFT code (64 atoms): 278 s on 16 vCPUs (AMD EPYC).", "PBEsol states of a free atom in the DFT code (1 atoms): 11 s on 8 vCPUs (AMD EPYC).", "PBEsol points that settle a minimum, and its search for lower states, in the DFT code, 2 runs (65 atoms): 285 to 329 s each on 16 vCPUs (AMD EPYC).", "PBEsol points that settle a saddle, and its search for lower states, in the DFT code, 2 runs (65 atoms): 455 to 591 s each on 16 vCPUs (AMD EPYC, Intel Xeon).", "RPBE relaxation of a bulk metal in the DFT code (1 atoms): 6 s on 8 vCPUs (AMD EPYC).", "RPBE relaxation of a clean slab, 2 runs (64 atoms): 33 to 347 s each on 16 vCPUs (AMD EPYC).", "RPBE single point of a clean slab, with the search for lower states, in the DFT code (64 atoms): 312 s on 16 vCPUs (AMD EPYC).", "RPBE states of a free atom in the DFT code (1 atoms): 11 s on 8 vCPUs (AMD EPYC).", "RPBE points that settle a minimum, and its search for lower states, in the DFT code, 2 runs (65 atoms): 615 to 1,078 s each on 16 vCPUs (AMD EPYC).", "RPBE points that settle a saddle, and its search for lower states, in the DFT code, 2 runs (65 atoms): 434 to 804 s each on 16 vCPUs (AMD EPYC, Intel Xeon)."]}